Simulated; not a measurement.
{"formula": "Mg4MnNb3N8", "space_group": "R-3m", "property": "relaxed structure and formation energy", "method": {"name": "r²SCAN", "program": "dft", "known_error": "On magnetic metals in our tests, it missed measured formation enthalpies by 0.08 eV per atom and volumes by 2% on average. Its competing phases and elements may have used any of our builds. Put on one zero, their energies agreed within 0.13 meV per atom in nine of ten, but about one magnetic run in fifty ended in another state."}, "notes": ["A learned potential took the relaxation's first steps, and DFT finished it. No distortion of lower symmetry was looked for, except any that an order of spins or orbitals brings, so the crystal may be unstable against one.", "The hull is built from a list of measured and predicted phases of these elements, in the same method. Most of those were relaxed by a learned potential and then loosely by DFT, which in a few left the potential's cell as it was.", "In our tests the cohesive energies of 22 transition metals missed by 0.4 eV per atom on average, and a compound carries its elements' errors in proportion.", "The states at the Fermi level are averaged over about 0.1 eV.", "A label such as Mg1 counts that element's sites, in the structure's order.", "Our list of phases has no other structure of this formula, so none was compared.", "r²SCAN can give a metal moments that are too large, or that the real one lacks, and can choose the wrong order."], "caution": "Some of these results are doubtful; see the notes after them.", "structure": {"cell": {"a": 6.141, "c": 15.227}, "sites": [["Mg", "3a", 0, 0, 0], ["Mg", "9e", 0.5, 0, 0], ["Mn", "3b", 0, 0, 0.5], ["Nb", "9d", 0.5, 0, 0.5], ["N", "6c", 0, 0, 0.2472], ["N", "18h", 0.1693, 0.8307, 0.5791]], "relaxed_in": "r²SCAN", "before_relaxation": {"source": "a calculated one from the Alexandria database", "space_group": "R-3m", "cell": {"a": 6.131, "c": 15.433}, "sites": [["Mg", "3a", 0, 0, 0], ["Mg", "9e", 0.5, 0, 0], ["Mn", "3b", 0, 0, 0.5], ["Nb", "9d", 0.5, 0, 0.5], ["N", "6c", 0, 0, 0.2484], ["N", "18h", 0.1653, 0.8347, 0.5797]]}}, "values": {"formation_energy_eV_per_atom": -1.12, "energy_above_hull_meV_per_atom": 77, "cohesive_energy_eV_per_atom": 5.35, "band_gap_eV": 0.0, "states_at_fermi_level_per_eV_per_atom": 0.35, "unenhanced_sommerfeld_coefficient_mJ_per_K2_per_mol_of_atoms": 0.82, "density_g_per_cm3": 5.44, "volume_Å3_per_atom": 10.36, "magnetic_order": "ferromagnetic", "kind_of_order_is_decided_in_this_method": true, "net_moment_μB_per_formula_unit": 4.23, "dimensions_of_bonding": 3, "is_polar": false, "nearest_neighbours_Å": {"Nb–N": 2.13, "Mn–N": 2.17, "Mg–N": 2.2}, "neighbours": {"Mg1": "6 N at 2.20 Å [MgN₆ octahedron, angles 87 to 93°]", "Mg2": "6 N (2 at 2.20 and 4 at 2.23 Å) [MgN₆ octahedron]", "Mn": "6 N at 2.17 Å and 6 Nb at 3.07 Å [MnN₆ octahedron]", "Nb": "6 N (4 at 2.13 and 2 at 2.16 Å), 2 Mn at 3.07 Å and 4 Nb at 3.07 Å [NbN₆ octahedron]", "N1": "3 Nb at 2.16 Å and 3 Mg at 2.20 Å", "N2": "2 Nb at 2.13 Å, 1 Mn at 2.17 Å and 3 Mg (1 at 2.20 and 2 at 2.23 Å)"}, "shortest_distances_of_other_pairs_Å": {"Mg–Mg": 3.07, "Mg–Mn": 3.1, "Mg–Nb": 3.1}, "lowest_mixture_of_other_formulas": [{"formula": "MgNb2N3", "space_group": "P6_3/mcm", "share_of_atoms": 0.375, "formation_energy_eV_per_atom": -1.381, "structure_is_from": "our own calculations"}, {"formula": "Mg2NbN3", "space_group": "C2/c", "share_of_atoms": 0.375, "formation_energy_eV_per_atom": -1.241, "structure_is_from": "the Materials Project"}, {"formula": "MgMnN2", "space_group": "R-3m", "share_of_atoms": 0.25, "formation_energy_eV_per_atom": -0.854, "structure_is_from": "the Materials Project"}], "energy_above_that_mixture_meV_per_atom": 77}, "notes_on_the_results": {"notes": ["Through its 6 N, Mg1 shares edges with 6 Mg and 6 Nb, and corners with 6 Mn. Through its 6 N, Mg2 shares edges with 6 Mg, 2 Mn and 4 Nb, and corners with 6 Nb. Through its 6 N, Mn shares edges with 6 Mg and 6 Nb, and corners with 6 Mg. Through its 6 N, Nb shares edges with 6 Mg, 2 Mn and 4 Nb, and corners with 6 Mg.", "The formation energy is relative to hcp Mg, antiferromagnetic δ-Mn (lower in r²SCAN than its usual form), bcc Nb and N₂ molecules.", "Without a U, r²SCAN may turn an insulating nitride with moments into a metal: in our tests HSE06 opened a gap of over 0.3 eV in 12 of 40 such metals."]}, "run_times": {"relaxation_and_ground_state": ["The learned potential PET-OMat, first guess at the structure, which DFT may not use (16 atoms): 12 s on 4 vCPUs (AMD EPYC).", "r²SCAN single point, 5 runs (16 atoms, spin-polarised): from 14 s (4×4×4 k-mesh) to 22 s (4×4×4 k-mesh, light settings) on 4 vCPUs (Intel Xeon), summing to 85 s.", "r²SCAN single point, 8 runs (spin-polarised): from 7 s (32 atoms, 108 k-points, light settings) to 83 s (32 atoms, 864 k-points) on 16 vCPUs, summing to 3.5 min.", "r²SCAN relaxation, 5 runs (spin-polarised): from 14 s (32 atoms, 108 k-points, 5 steps) to 1.7 min (16 atoms, 11×11×11 k-mesh, 3 steps) on 16 vCPUs, summing to 3.9 min.", "r²SCAN relaxation (32 atoms, 108 k-points, spin-polarised, 6 steps): 12 min on 16 vCPUs (Intel Xeon).", "r²SCAN relaxation (32 atoms, 864 k-points, spin-polarised, 7 steps): 19 min on 32 vCPUs (AMD EPYC).", "r²SCAN single point, 2 runs (32 atoms, 864 k-points, spin-polarised): 5.4 to 6.0 min each on 32 vCPUs (Intel Xeon).", "r²SCAN single point with band energies (16 atoms, 12×12×12 k-mesh, bands at 162 k-points, spin-polarised): 28 s on 16 vCPUs (AMD EPYC).", "Together these used 22 vCPU-hours."]}}